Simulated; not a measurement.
{"formula": "CaGa2O4", "space_group": "P2_1/c", "property": "pair of antisites", "of": {"defect": "Ca and Ga on each other's sites", "ends_as": "another defect, in which an exchanged atom lies far from the site that it was given", "charge": 0}, "method": {"name": "r²SCAN supercell, relaxed in a fixed cell", "program": "dft", "known_error": "It wasn't checked against measurement; in our tests larger cells changed it by up to 0.52 eV, and may change it by more where the two atoms aren't neighbours or leave their sites."}, "notes": ["Two nearby atoms of unlike elements, from among Ca and Ga, were exchanged in a supercell of 112 atoms that repeats every 11.9 Å, and all atoms were relaxed in the fixed cell.", "Only the neutral defect was calculated, though in a crystal with a gap a charged one may cost less.", "An element's sites are numbered in the order in which the structure lists them.", "The remaining notes are on the crystal's structure and ground state.", "The gap in r²SCAN is typically 20 to 30% too narrow, by our tests."], "caution": "Some of these results are doubtful; see the notes after them.", "values": {"energy_to_exchange_two_nearby_atoms_eV": 2.81}, "structure": {"cell": {"a": 7.967, "b": 8.807, "c": 10.588, "beta": 94.86}, "sites": [["Ca", "4e", -0.0009, 0.2127, 0.1297], ["Ca", "4e", 0.4615, 0.236, 0.1468], ["Ga", "4e", 0.1749, 0.554, 0.1392], ["Ga", "4e", 0.2356, 0.059, 0.3698], ["Ga", "4e", 0.2898, 0.6096, 0.6177], ["Ga", "4e", 0.3011, 0.0951, 0.8907], ["O", "4e", 0.029, 0.5285, 0.825], ["O", "4e", 0.1362, 0.7426, 0.0702], ["O", "4e", 0.2085, 0.0703, 0.044], ["O", "4e", 0.2317, 0.2454, 0.2856], ["O", "4e", 0.2753, 0.0848, 0.5411], ["O", "4e", 0.2752, 0.587, 0.303], ["O", "4e", 0.3723, 0.5633, 0.7819], ["O", "4e", 0.4871, 0.6639, 0.5525]], "relaxed_in": "r²SCAN", "starting_structure": "a measured one from the Crystallography Open Database"}, "ground_state": {"method": "r²SCAN", "program": "dft", "energy_above_hull_meV_per_atom": 1, "magnetic_order": "none"}, "notes_on_the_results": {"notes": ["The cheapest pair is Ca2–Ga2 (3.46 Å), whose exchange takes 2.81 eV.", "The exchanged Ca ends 1.3 Å from the site that it was given, so the energy is that of what the swap turns into, and not of a plain pair of antisites. The distances that shorten by 0.4 Å or more, to under 3.6 Å, are 1 Ca–O from 2.96 to 2.32 Å, 2 Ga–O from 2.34 to 1.90 Å, 1 Ga–O from 2.44 to 1.89 Å, 1 Ca–O from 3.04 to 2.45 Å, 1 Ca–O from 4.13 to 2.48 Å, 1 Ca–O from 3.35 to 2.50 Å and 14 more, which may include new bonds. In all, 2 Ca, 1 Ga and 2 O move by 0.6 to 1.3 Å.", "The crystal's gap in r²SCAN is 3.79 eV, and the swap leaves 2.0 electrons in it, about 0.4 eV above the valence band, and 2.0 electrons in it, about 0.7 eV above the valence band. Further filled levels lie up to about 0.2 eV above the valence band.", "One Ca lies 6.6 Å away, about as far as the supercell reaches, yet its bond to one O, which is 4.3 Å from the defect, goes from 2.49 to 2.37 Å. So the distortion may be that of the defect and its copies together, and a lone one's may differ. A learned potential (PET-OMat) gave DFT its first guesses, and found no other low minimum by pushing the atoms around this pair, leaving aside any in which it goes back. Also relaxed: Ca2–Ga2 (3.74 Å), 0.04 eV higher; Ca1–Ga3 (3.67 Å), 0.07 eV higher; Ca2–Ga3 (3.34 Å), 0.07 eV higher; Ca1–Ga3 (3.46 Å), 0.08 eV higher; Ca2–Ga4 (3.33 Å), 0.09 eV higher; Ca1–Ga4 (3.89 Å), 0.16 eV higher; Ca2–Ga3 (3.73 Å), 0.23 eV higher; Ca2–Ga4 (3.15 Å), 0.28 eV higher; Ca1–Ga1 (3.31 Å), 0.29 eV higher; Ca1–Ga1 (3.69 Å), 0.30 eV higher; Ca2–Ga4 (3.52 Å), 0.36 eV higher; Ca1–Ga4 (3.78 Å), 0.42 eV higher; and 6 more. A further pair was relaxed only with that potential, which puts Ca1–Ga2 (3.58 Å) higher, though it can misrank them."]}, "run_times": {"this_property": ["The learned potential PET-OMat, relaxations of a supercell with an antisite pair (112 atoms, 20 defect positions): 4.2 min on 16 vCPUs (AMD EPYC).", "r²SCAN relaxation in a fixed cell, 20 runs (112 atoms, 9 k-points): from 82 s (6 steps) to 3.8 min (7 steps) on 16 vCPUs, summing to 42 min.", "r²SCAN single point, 46 runs: from 16 s (56 atoms, 24 k-points) to 4.0 min (112 atoms, 9 k-points, spin-polarised) on 16 vCPUs, summing to 88 min.", "Together these used 36 vCPU-hours.", "Its runs, timed or not, include those on the perfect crystal."]}}